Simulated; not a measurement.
{"formula": "HgIn4P4S", "space_group": "R3m", "property": "surface energy and band edges", "of": {"face": "(0 0 0 1)", "terminations": ["half a plane of Hg, with P at 2.46 Å beneath it as cut", "half a plane of Hg, with S at 1.08 Å beneath it as cut"]}, "method": {"name": "r²SCAN+rVV10 on a slab", "program": "dft"}, "notes": ["The cut leaves half of one plane on each side, and a face that ends in a whole plane can have very different values.", "The cut breaks 10.0 Hg–S (2.63 Å) and 3.3 Hg–P (2.46 Å) bonds per nm², for the two new faces together.", "The slab's two sides differ, so its energy and stress are their means, and any pair of numbers is in the order of the terminations.", "The slab is bare and stoichiometric. A learned potential (PET-OMat) chose its cut.", "The values leave out spin–orbit coupling.", "The remaining notes are on the crystal's structure and ground state.", "Without spin–orbit coupling, a narrow gap in r²SCAN+rVV10 of a compound of Sb, Te, Hg or Tl can be too wide as well as too narrow."], "caution": "Some of these results are doubtful; see the notes after them.", "structure": {"cell": {"a": 4.158, "c": 51.099}, "sites": [["Hg", "3a", 0, 0, 0], ["In", "3a", 0, 0, 0.1974], ["In", "3a", 0, 0, 0.3976], ["In", "3a", 0, 0, 0.5969], ["In", "3a", 0, 0, 0.7975], ["P", "3a", 0, 0, 0.0481], ["P", "3a", 0, 0, 0.2474], ["P", "3a", 0, 0, 0.4477], ["P", "3a", 0, 0, 0.8475], ["S", "3a", 0, 0, 0.6455]], "relaxed_in": "r²SCAN+rVV10", "starting_structure": "a calculated one, made by putting other elements into a structure from the Materials Project or the Crystallography Open Database and relaxing it with the learned potential PET-OMat", "slab": {"atoms": 40, "thickness_A": 34.1, "surface_cell": {"a": 4.16, "b": 7.2, "gamma": 90.0}}}, "values": {"mean_surface_energy_J_per_m2": null, "ionisation_energy_eV": null, "electron_affinity_eV": null}, "ground_state": {"method": "r²SCAN+rVV10", "program": "dft", "energy_above_hull_meV_per_atom": 26, "magnetic_order": "none"}, "notes_on_the_results": {"notes": ["As cut, the slab has an electric field inside, from a polar cut or from charge that passes between its sides, and it wasn't relaxed. Another termination of this face needn't have one. Such a field tilts a slab's levels, and makes its energy depend on its thickness. So its figures are unreliable, and none is given as a value."], "on_the_method": {"known_error": "None applies, since it gives no value."}}, "run_times": {"this_property": ["The learned potential PET-OMat, first guess at the structure, which DFT may not use (10 atoms): 15 s on 4 vCPUs (AMD EPYC).", "The learned potential PET-OMat, screening and relaxations of candidate slabs, 5 runs (at most 128 atoms): from 35 s (1 face) to 7.9 min (14 faces) on 16 vCPUs, summing to 13 min.", "r²SCAN+rVV10 relaxation in a fixed cell, 4 runs (cell with vacuum): from 65 s (50 atoms, 6 k-points, 5 steps) to 2.7 min (80 atoms, 6 k-points, 7 steps) on 16 vCPUs (AMD EPYC), summing to 7.5 min.", "r²SCAN+rVV10 single point, 30 runs: from 16 s (10 atoms, 119 k-points) to 14 min (100 atoms, 28 k-points, cell with vacuum) on 16 vCPUs (AMD EPYC), summing to 77 min.", "r²SCAN+rVV10 single point (10 atoms, 136 k-points): 42 s on 4 vCPUs (AMD EPYC).", "r²SCAN+rVV10 single point with band energies, 2 runs (80 atoms, cell with vacuum): 2.6 min (7 k-points, bands at 15 k-points) and 3.5 min (8 k-points, bands at 17 k-points) on 16 vCPUs (AMD EPYC).", "r²SCAN+rVV10 single point with band energies (10 atoms, 100 k-points, bands at 1 k-point): 13 s on 4 vCPUs (AMD EPYC).", "HSE06 single point with band energies (10 atoms, 100 k-points, bands at 1 k-point): 56 s on 16 vCPUs (AMD EPYC).", "HSE06 single point, 2 runs (50 atoms, cell with vacuum): 18 min (3 k-points) and 41 min (4 k-points) on 16 vCPUs (AMD EPYC).", "Together these used 44 vCPU-hours.", "These runs were for 9 cuts of its faces together."]}}